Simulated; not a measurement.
{"formula": "FePt", "space_group": "P4/mmm", "property": "dilute substitutional solute", "of": {"solute": "Sn"}, "method": {"name": "r²SCAN supercell, relaxed in a fixed cell and corrected for its strain", "program": "dft", "known_error": "In pure non-magnetic metals, plain r²SCAN missed 22 measured heats of solution by 0.13 eV on average and up to 0.5, 32 changes of volume by 0.6 Å³ and up to 3.8, with transition metals' the worst, and 18 bindings with a vacancy by 0.07 eV and up to 0.2, and all three heats at saturation were 0.3 to 0.7 eV too high; no compound was checked; no magnet was checked in this functional."}, "notes": ["One atom of Sn took the place of one of Fe or Pt in a ferromagnetic supercell of 64 atoms that repeats every 10.7 Å, and the atoms were relaxed in the fixed cell. Each of two unlike sites was calculated.", "No site between the atoms was calculated. Each relaxation kept its starting symmetry, so a lower form with less would have been missed. Zero-point motion and the entropy of vibrations are left out.", "The values leave out spin–orbit coupling.", "The remaining notes are on the crystal's structure and ground state.", "r²SCAN can give a metal moments that are too large, or that the real one lacks, and can choose the wrong order."], "structure": {"cell": {"a": 2.732, "c": 3.726}, "sites": [["Fe", "1a", 0, 0, 0], ["Pt", "1d", 0.5, 0.5, 0.5]], "relaxed_in": "r²SCAN", "starting_structure": "a measured one from the Crystallography Open Database"}, "values": {"replaces": "Fe", "heat_of_solution_from_its_element_eV": -0.39, "chemical_potential_of_the_replaced_atom_for_that_heat_from_its_element_eV": -0.43, "heat_of_solution_at_saturation_eV": 0.58, "change_of_volume_Å3_per_solute_atom": 7.9}, "ground_state": {"method": "r²SCAN", "program": "dft", "energy_above_hull_meV_per_atom": 0, "magnetic_order": "ferromagnetic"}, "notes_on_the_results": {"notes": ["Its heat of solution on Fe is −0.39 eV, counted from grey Sn (space group Fd-3m), so dissolving it gives off heat. That is for the growth of the host that favours the solute most, with a chemical potential, counted from the element at 0 K, of −0.43 eV for Fe, in equilibrium with solid Fe₃Pt₅ from Alexandria. It would be 0.36 eV on Pt, in the growth that favours each. So those differences aren't site preferences. In a growth in which the host is poorest in Fe, the Sn prefers the site of Fe to that of Pt by 1.10 eV. In a growth in which the host is poorest in Pt, the Sn prefers the site of Fe to that of Pt by 0.39 eV. At saturation the heat on Fe is 0.58 eV, with chemical potentials, counted from the elements at 0 K, of −0.60 eV for Sn and −0.07 eV for Fe, in equilibrium with solid PtSn from the Materials Project. The higher that is, the less dissolves. r²SCAN puts grey tin about 0.1 eV too low beside the metal, which raises a heat that is counted from it.", "Relaxing moves the nearest atoms: 8 Pt by 0.03 Å outwards on average; 4 Fe by 0.15 Å outwards on average. By the cell's stress and the host's bulk modulus, each atom of Sn would swell the crystal by 7.9 Å³, or 57% of a mean atom's volume. For the fixed cell's strain, 0.03 eV has been taken off its energy there. The Sn has next to no moment. It changes the crystal's net moment by −3.90 μB."]}, "run_times": {"this_property": ["Choice of a supercell: 3 s on 16 vCPUs (Intel Xeon).", "r²SCAN single point, 3 runs (2 atoms, 6,144 k-points, spin-polarised): 12 to 16 s each on 4 vCPUs (AMD EPYC), summing to 43 s.", "r²SCAN single point, 4 runs (64 atoms, 192 k-points, spin-polarised): 2.9 to 3.4 min each on 16 vCPUs (AMD EPYC), summing to 12 min.", "r²SCAN relaxation in a fixed cell, 4 runs (64 atoms, 16 k-points, spin-polarised): from 63 s (4 steps) to 98 s (7 steps) on 16 vCPUs (AMD EPYC), summing to 5.1 min.", "Together these used 4.7 vCPU-hours.", "Its runs, timed or not, include those on the perfect crystal, but not any shared ones behind its elements' energies and its competing phases."]}}